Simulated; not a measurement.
{"formula": "MgInAlF6", "space_group": "P312", "property": "spin–orbit splittings at the band edges", "method": {"name": "r²SCAN with spin–orbit coupling", "program": "dft", "known_error": "In our tests on 11 semiconductors with no atom heavier than tellurium, r²SCAN's split-off energies were typically 5% under the measured ones (in Carrier and Wei, arXiv:cond-mat/0403409), while its gaps are usually too narrow, and its spin splittings have had only one test against measurement (Sakano et al., arXiv:1205.3005)."}, "notes": ["The bands, and so the gap, were made self-consistent with spin–orbit coupling, with no atom moved.", "Coordinates of k are in the reciprocal axes of the conventional cell.", "The remaining notes are on the crystal's structure and ground state.", "The gap of a halide in r²SCAN is typically 25 to 35% too narrow, by our tests."], "structure": {"cell": {"a": 5.108, "c": 6.015}, "sites": [["Mg", "1a", 0, 0, 0], ["In", "1d", "1/3", "2/3", 0.5], ["Al", "1e", "2/3", "1/3", 0], ["F", "6l", 0.3584, 0.0568, 0.8297]], "relaxed_in": "r²SCAN", "starting_structure": "a calculated one from the Alexandria database"}, "values": {"r²SCAN_gap_without_the_coupling_eV": 4.22, "r²SCAN_gap_with_the_coupling_eV": 4.2, "valence_top_at": "near k = (0.33, 0.33, 0.19)", "conduction_bottom_at": "M", "valence_spin_splitting_meV": 1, "conduction_spin_splitting_meV": 0, "conduction_spin_splitting_coefficient_α_eV_Å": "under 0.05"}, "ground_state": {"method": "r²SCAN", "program": "dft", "energy_above_hull_meV_per_atom": 49, "magnetic_order": "none"}, "notes_on_the_results": {"notes": ["Without the coupling, neither edge is a threefold level that lies clear of the other bands, so no split-off energy is given.", "Spins at the valence edge: the band's two branches lie within 1 meV of each other. The edge is a valley away from the k-points at which time reversal makes them meet, so it has no linear coefficient.", "Spins at the conduction edge: the band's two branches lie within 1 meV of each other. Near M they have no splitting that is linear in k, or one with a coefficient under 0.05 eV Å. The fit gives about 0.016, which is too small to be resolved here."]}, "run_times": {"this_property": ["r²SCAN+SOC single point with band energies (9 atoms, 81 k-points, with a search for the band edges over many further k-points): 14 s on 16 vCPUs (AMD EPYC)."]}}